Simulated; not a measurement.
{"formula": "Ba2Au3GaAl4", "space_group": "P-4m2", "property": "plasma frequency and Fermi velocity", "method": {"name": "r²SCAN", "program": "The DFT code and BoltzTraP2 26.3.1", "known_error": "In our tests on 28 metals, its plasma frequencies missed the measured ones by 13% in the median and were mostly too high, most of all in the magnets Fe and FeSn, at 1.7 and 2.6 times the measured."}, "notes": ["BoltzTraP2 interpolated the bands from 1470 irreducible k-points. The sums over the Fermi surface are at 300 K, without spin–orbit coupling. The plasma frequency is Drude's, unscreened. All electrons are taken to have one mean free path λ, which isn't calculated. Correlations that make electrons heavier are left out."], "values": {"plasma_frequency_eV": 4.26, "rms_fermi_velocity_1e5_m_per_s": 5.56, "resistivity_times_mean_free_path_1e-16_ohm_m2": 16.3, "lowest_plasma_frequency_eV": 2.43, "highest_plasma_frequency_eV": 4.93, "resistivity_times_mean_free_path_along_best_axis_1e-16_ohm_m2": 12.3, "resistivity_times_mean_free_path_along_worst_axis_1e-16_ohm_m2": 46.5}, "structure": {"cell": {"a": 4.578, "c": 10.811}, "sites": [["Ba", "2g", 0, 0.5, 0.2477], ["Au", "1a", 0, 0, 0], ["Au", "2g", 0, 0.5, 0.6227], ["Ga", "1b", 0.5, 0.5, 0], ["Al", "1c", 0.5, 0.5, 0.5], ["Al", "1d", 0, 0, 0.5], ["Al", "2g", 0, 0.5, 0.8707]], "relaxed_in": "r²SCAN", "starting_structure": "a calculated one from the Alexandria database"}, "ground_state": {"method": "r²SCAN", "program": "dft", "energy_above_hull_meV_per_atom": 33, "magnetic_order": "none"}, "notes_on_the_results": {"notes": ["The plasma frequency is 4.93 eV in the ab plane and 2.43 along c, with a root mean square of 4.26. On their own k-mesh, these sums have 0.51 states per eV and atom at the Fermi level.", "The resistivity times λ is 12.3 × 10⁻¹⁶ Ω m² in the ab plane and 46.5 along c, with a harmonic mean of 16.3."]}, "run_times": {"this_property": ["r²SCAN single point with band energies (10 atoms, 196 k-points, bands at 40 k-points): 23 s on 4 vCPUs (AMD EPYC).", "r²SCAN single point with band energies, 9 runs (10 atoms, 196 k-points): from 16 s (bands at 105 k-points) to 30 s (bands at 735 k-points) on 16 vCPUs (AMD EPYC), summing to 3.3 min.", "BoltzTraP2, band interpolation and Boltzmann transport, 5 runs (10 atoms): from 6 s (7 bands, 40 irreducible k-points) to 29 s (7 bands, 1,470 irreducible k-points) on 4 vCPUs (AMD EPYC), summing to 63 s.", "Together these used 59 vCPU-minutes."]}}